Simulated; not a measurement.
{"step": "CHOH* → COH* + H*", "face": "Ni(111)", "about": "Part of a network of reactions for the thermal atomic layer deposition of Ni on itself. The slab was cut from the crystal at rev-vdW-DF2's lattice (a = 3.497 Å), and is 6.1 Å thick, with its lowest 50% of atoms held. It's a magnet in rev-vdW-DF2, with up to 0.7 μB on an atom, and the learned potentials that proposed its structures take no spin. In rev-vdW-DF2's tests of this slab with Cl, CO and an adatom, a finer k-mesh than the energies' moved an energy of adsorption by up to 0.01 eV (0.8%), a wider cell (where the site was the same) by 0.007 eV (0.4%), and more held layers by 0.01 eV (0.6%), where the percentages are of those energies' mean size. r²SCAN+rVV10 makes the clean slab a stronger magnet than rev-vdW-DF2 does (0.81 μB an atom against 0.65), and can stand apart on it: counted from CH₄ and H₂, it puts a C atom 0.48 eV higher, against at most 0.13 on the pure metals without spin.", "method": "Plane-wave PAW DFT in our DFT code. rev-vdW-DF2 made the structures and vibrations, from starts that learned potentials proposed, and r²SCAN+rVV10, optB88-vdW and RPBE are single points on those structures. optB88-vdW is close kin to rev-vdW-DF2, so their agreement shows little, and RPBE has no dispersion, so it binds large fragments too weakly. A star marks what is adsorbed. Each fragment is alone in its cell on a clean face, where a film that grows is crowded and rough. Energies are electronic, with no zero-point energy unless they say so. The slab is Ni64, with its lowest 32 atoms held, in a cell of 0.85 nm² by 22.5 Å, with a dipole correction. Its k-mesh is 2×2 shifted for structures and 3×3 shifted for energies, which are extrapolated from a Gaussian smearing of 0.2 eV. Each energy had a search for lower electronic states. rev-vdW-DF2's also tested for a magnet, and the other methods have spin only where it found one. Wavenumbers are with the slab held still, so by the reduced mass the stretch of a bond to one of its atoms is too low, by up to about half where that atom is much the lighter. Reactants and products are each at their lowest found, and apart, from runs that aren't among those timed here. Atoms count as bonded within 1.22 times the sum of their covalent radii plus 0.1 Å, and hollows of different stacking aren't told apart.", "search": "The learned potential PET-MAD began 18 scans and 40 guesses with the bonds half made, and refined the lowest, which it also tried at 24 other places. Another learned potential climbed from 32 copies of the lowest tops. DFT tried 3 of the lowest paths, and a lower one may exist. Moves between sites and conformers are taken to be faster than the step. One calculator jumped between all these structures, which is the likely cause of any warning on its trajectory's energy.", "known_errors": ["Against 15 barriers of small molecules on Ru, Rh, Ir and NiAl, derived from measurements (three are those of functionals that match molecular beams, one of them RPBE), the mean absolute error was 0.41 eV (46% of the mean size) in rev-vdW-DF2, 0.50 (55%) in r²SCAN+rVV10, 0.35 (39%) in optB88-vdW and 0.16 (18%) in RPBE. On average rev-vdW-DF2 put the 7 from the gas 0.56 eV (77%) too low, the 5 splittings on the surface 0.29 eV (31%) too low and the 3 recombinations 0.28 eV (22%) too high. In rev-vdW-DF2, 29 differences between them of over 0.2 eV (0.87 on average) were 58% off, and 86% had the right sign. So rev-vdW-DF2 missed our pass mark (0.2 eV and 25%, with differences under 50% off and 85% right in sign). RPBE met it. Trends between faces are barely tested. No measured case had a halogen, a precursor or a large ligand, or was on Mo or a silicide.", "A random 162 steps were searched again on PET-MAD alone, about three times as hard and from another seed. In rev-vdW-DF2 its top was over 0.1 eV lower (about 14% of a typical barrier) in 24, and that much higher in 11. Only 10 of the lower ones were converged saddles that lead to the products, and those were at most 0.5 eV lower.", "As a test of the program alone, VASP made r²SCAN+rVV10 single points on the same structures for 1099 steps of smaller fragments without spin. Its barriers differed from our DFT code's by a mean 0.004 eV (0.6% of their mean size), and by at most 0.03."], "outcome": "The top is a saddle that was converged on DFT's forces, with a negative curvature along its mode. DFT relaxations from its two sides gave the structures before and after it. Those could stop at 0.05 eV/Å, so either may be a shelf and no true minimum.", "top_above_the_reactants_eV": {"rev-vdW-DF2": 0.09, "r²SCAN+rVV10": 0.12, "optB88-vdW": 0.12, "RPBE": 0.12, "range": "0.03 eV, 27% of their mean size (0.03 eV without RPBE)"}, "reaction_energy_eV": {"rev-vdW-DF2": -0.74, "r²SCAN+rVV10": -0.68, "optB88-vdW": -0.73, "RPBE": -0.7, "range": "0.06 eV, 8% of their mean size (0.06 eV without RPBE)", "signs": "agree"}, "rates": {"about": "By transition-state theory, at kT/h over the highest in free energy of the top and the two sides, with no tunnelling, diffusion or count of equivalent paths. Where two fragments meet, a constant is per site, and is to be multiplied by both coverages. The adsorbate's atoms vibrate harmonically on a rigid slab, with imaginary modes and those under 50 cm⁻¹ raised to that, which understates the entropy of what is loosely bound.", "°C": [200, 300, 400], "forward": {"rev-vdW-DF2_zero_point_change_to_the_top_eV": -0.09, "rev-vdW-DF2_prefactor_over_the_top_at_300_°C_per_s": "6.0e+12", "log10_rate_constant_per_s": {"rev-vdW-DF2": [12.7, 12.8, 12.9], "r²SCAN+rVV10": [12.5, 12.6, 12.7], "optB88-vdW": [12.4, 12.5, 12.6], "RPBE": [12.5, 12.6, 12.7], "range": [0.3, 0.3, 0.3], "range_without_RPBE": [0.3, 0.3, 0.3]}}, "backward": {"rev-vdW-DF2_zero_point_change_to_the_top_eV": -0.01, "rev-vdW-DF2_prefactor_over_the_top_at_300_°C_per_s": "5.3e+12", "log10_rate_constant_per_s": {"rev-vdW-DF2": [3.9, 5.5, 6.6], "r²SCAN+rVV10": [4.3, 5.8, 6.9], "optB88-vdW": [3.7, 5.4, 6.5], "RPBE": [4.1, 5.6, 6.7], "range": [0.6, 0.4, 0.4], "range_without_RPBE": [0.6, 0.4, 0.4]}}}, "in_rev-vdW-DF2": {"apart": {"CHOH*": "C to 3 Ni; H to 1 Ni", "COH*": "C to 3 Ni", "H*": "H to 3 Ni"}, "along_the_path": {"before": {"eV_against_the_top_on_the_structures_mesh": -0.09, "parting_C1–H2_Å": 1.19, "bonded": "C to 3 Ni; H to 1 Ni"}, "top": {"eV_against_the_top_on_the_structures_mesh": 0.0, "parting_C1–H2_Å": 1.5, "bonded": "C to 3 Ni; H to 1 Ni"}, "after": {"eV_against_the_top_on_the_structures_mesh": -0.85, "parting_C1–H2_Å": 2.92, "bonded": "C to 3 Ni; H to 3 Ni"}}, "at_the_top": {"bonds_to_the_slab_Å": {"C1–Ni(s)": [1.86, 1.9, 1.9], "H2–Ni(s)": [1.5]}, "own_bonds_Å": {"C1–O3": 1.35, "O3–H4": 0.98}, "bader_charge_e": -0.26, "bader_charges_e": {"C1": 0.23, "H2": -0.01, "O3": -1.06, "H4": 0.58}, "work_function_eV": {"clean": 5.33, "with_it": 4.99}, "d_band_centre_of_the_bonded_atoms_when_clean_eV": -1.46, "moment_of_the_cell_μB": {"clean": 41.45, "with_it": 39.96}, "largest_move_of_a_slab_atom_Å": 0.12, "wavenumbers_cm-1": "574i 130 214 250 329 400 459 577 1141 1221 1974 3547", "structure_Å": "C1 0.00 0.00 1.30; H2 0.06 -1.47 1.60; O3 0.00 0.31 2.62; H4 -0.04 1.28 2.70; Ni(s) 0.00 -1.43 0.11; Ni(s) -1.23 0.75 0.07; Ni(s) 1.23 0.76 0.08"}}, "run_times": ["a search for a fragment's poses with the learned potential PET-MAD (68 atoms): 195 s on 16 vCPUs (Intel Xeon).", "a search for a step's saddles with the learned potential PET-MAD (68 atoms): 997 s on 16 vCPUs (AMD EPYC).", "rev-vdW-DF2 search for a saddle and its ends in our DFT code, with the learned potential PET-MAD choosing the steps, 2 runs (68 atoms): 683 to 772 s each on 16 vCPUs (AMD EPYC).", "rev-vdW-DF2 relaxation of a slab in our DFT code (64 atoms): 78 s on 16 vCPUs (AMD EPYC).", "rev-vdW-DF2 single point on a slab in our DFT code, with a search for lower electronic states, 3 runs (64 to 68 atoms): 145 to 192 s each on 16 vCPUs (AMD EPYC, Intel Xeon).", "r²SCAN+rVV10 single point on a slab in our DFT code, with a search for lower electronic states, 2 runs (64 to 68 atoms): 550 to 654 s each on 16 vCPUs (Intel Xeon).", "optB88-vdW single point on a slab in our DFT code, with a search for lower electronic states, 2 runs (64 to 68 atoms): 158 to 299 s each on 16 vCPUs (AMD EPYC, Intel Xeon).", "RPBE single point on a slab in our DFT code, with a search for lower electronic states, 2 runs (64 to 68 atoms): 316 to 394 s each on 16 vCPUs (Intel Xeon).", "searches for saddles and their ends with a learned potential, and not DFT (68 atoms): 16 s on one shared H100.", "rev-vdW-DF2 force constants of an adsorbate by finite differences in our DFT code (68 atoms): 1,612 s on 16 vCPUs (Intel Xeon)."]}